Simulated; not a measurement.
{"formula": "SrPtAuBi2", "space_group": "P2_1/m", "property": "electric field gradients and quadrupole couplings", "method": {"name": "r²SCAN+rVV10", "program": "dft", "known_error": "These runs use's own PAW data, which differ from the ground state's."}, "notes": ["Spin–orbit coupling is left out, which can move the gradients at and beside Pt, Au and Bi. In our tests it moved some heavy elements' by next to nothing, and Bi's in Bi₂Se₃ by over half.", "We haven't compared a gradient at Pt with measurement, so the known error doesn't cover it."], "caution": "Some of these results are doubtful; see the notes after them.", "values": {"sites": {"Sr": {"Vzz_1e21_V_per_m2": 2.79, "asymmetry": 0.77, "isotope": "87Sr", "quadrupole_coupling_size_MHz": 20.6, "highest_NQR_line_MHz": 3.26}, "Pt": {"Vzz_1e21_V_per_m2": 14.4, "asymmetry": 0.97}, "Au": {"Vzz_1e21_V_per_m2": -5.35, "asymmetry": 0.71, "isotope": "197Au", "quadrupole_coupling_size_MHz": 70.8, "highest_NQR_line_MHz": 38.2}, "Bi1": {"Vzz_1e21_V_per_m2": 19.3, "asymmetry": 0.34, "Vzz_axis": "towards a neighbouring Au", "isotope": "209Bi", "quadrupole_coupling_size_MHz": 197, "highest_NQR_line_MHz": 32.5}, "Bi2": {"Vzz_1e21_V_per_m2": -34.1, "asymmetry": 0.75, "Vzz_axis": "along c", "isotope": "209Bi", "quadrupole_coupling_size_MHz": 348, "highest_NQR_line_MHz": 55.3}}}, "structure": {"cell": {"a": 5.082, "b": 4.651, "c": 11.244, "beta": 92.66}, "sites": [["Sr", "2e", 0.2068, 0.25, 0.2319], ["Pt", "2e", 0.8376, 0.25, 0.997], ["Au", "2e", 0.2415, 0.25, 0.6497], ["Bi", "2e", 0.3287, 0.25, 0.8941], ["Bi", "2e", 0.7398, 0.25, 0.5072]], "relaxed_in": "r²SCAN+rVV10", "starting_structure": "a calculated one, made by putting other elements into a structure from the Materials Project or the Crystallography Open Database and relaxing it with the learned potential PET-OMat"}, "ground_state": {"method": "r²SCAN+rVV10", "program": "dft", "energy_above_hull_meV_per_atom": 84, "magnetic_order": "none"}, "notes_on_the_results": {"notes": ["The gradients are for atoms at rest. Vzz is the tensor's principal value of largest size. A coupling is the size of eQVzz/h, for the isotope's tabulated quadrupole moment Q (Stone, IAEA, INDC(NDS)-0833, 2021, and for Bi arXiv:2503.19488). A site's number counts its element's sites in the structure's order.", "By Löwdin's projections in the DFT code, Bi1's p orbital along the axis of Vzz holds 1.08 electrons, and the two across it 1.15 each on average; Bi2's p orbital along the axis of Vzz holds 1.28 electrons, and the two across it 1.06 each on average. These counts move charge from anions to cations, so they compare only between sites with like neighbours, and to about 0.03 electron. In our tests such counts followed large changes of a gradient, but not always those of about 10%.", "The gradient at Pt is what is left of large parts that cancel.", "The gradient at Au is less sure than the known error says. Those of linear gold(I) were 11 to 38% too small, and those of square-planar gold(III) up to 1.9 mm/s off, most of all where the measured one is near zero.", "At Sr, Pt and Au, a coarser mesh of k-points may change the gradient by up to a quarter, or by 0.04 × 10²¹ V/m² where it is small.", "Where the asymmetry is near 1, Vzz's sign and axis say little."]}, "run_times": {"this_property": ["r²SCAN+rVV10 single point with electric field gradients (10 atoms, 1,560 k-points): 52 s on 16 vCPUs (Intel Xeon).", "r²SCAN+rVV10 single point with electric field gradients on a coarser k-mesh as a check (10 atoms, 720 k-points): 2.2 min on 4 vCPUs (Intel Xeon).", "r²SCAN+rVV10 single point (10 atoms, 360 k-points): 23 s on 16 vCPUs (AMD EPYC).", "Together these used 29 vCPU-minutes."]}}